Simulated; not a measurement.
{"formula": "CuFeAlSe4", "space_group": "P4_122", "property": "electric field gradients and quadrupole couplings", "method": {"name": "r²SCAN", "program": "dft", "known_error": "In our tests on 74 crystals, none a known magnet or with a U, 83 quadrupole couplings lay typically 10% from the measured ones, but small ones can be far off, and in four salts with nearly degenerate d orbitals Fe's Mössbauer splittings were mostly 1.6 to 3 times too large."}, "notes": ["The gradients are for atoms at rest. Vzz is the tensor's principal value of largest size. A coupling is the size of eQVzz/h, for the isotope's tabulated quadrupole moment Q (Stone, IAEA, INDC(NDS)-0833, 2021). A site's number counts its element's sites in the structure's order.", "The remaining notes are on the crystal's structure and ground state.", "Without a U, r²SCAN can turn an insulating sulfide or selenide with moments into a metal, as r²SCAN did GaV₄S₈ in our tests, though most such metals had no gap in HSE06 either.", "r²SCAN can give a metal moments that are too large, or that the real one lacks, and can choose the wrong order."], "caution": "Some of these results are doubtful; see the notes after them.", "values": {"sites": {"Cu": {"Vzz_1e21_V_per_m2": 1.12, "asymmetry": 0.71, "isotope": "63Cu", "quadrupole_coupling_size_MHz": 5.96, "highest_NQR_line_MHz": 3.22}, "Fe": {"Vzz_1e21_V_per_m2": 12.2, "asymmetry": 0.64}, "Al": {"Vzz_1e21_V_per_m2": 0.18, "asymmetry": 0.99, "isotope": "27Al", "quadrupole_coupling_size_MHz": 0.653, "highest_NQR_line_MHz": 0.173}, "Se1": {"Vzz_1e21_V_per_m2": -12.2, "asymmetry": 0.05}, "Se2": {"Vzz_1e21_V_per_m2": 10.5, "asymmetry": 0.14}}}, "structure": {"cell": {"a": 7.328, "c": 10.274}, "sites": [["Cu", "4c", 0.2465, 0.2465, 0.375], ["Fe", "4a", 0, 0.2478, 0], ["Al", "4b", 0.5, 0.2497, 0], ["Se", "8d", 0.0145, 0.2438, 0.7604], ["Se", "8d", 0.2438, 0.4818, -0.0026]], "relaxed_in": "r²SCAN", "starting_structure": "a calculated one from the Open Quantum Materials Database"}, "ground_state": {"method": "r²SCAN", "program": "dft", "energy_above_hull_meV_per_atom": 56, "magnetic_order": "antiferromagnetic"}, "notes_on_the_results": {"notes": ["By Löwdin's projections, Cu's d orbitals hold 9.72 electrons, and dxy + dx²−y² − (dxz + dyz)/2 − dz² is +0.02, with z along the axis of Vzz. These counts move charge from anions to cations, so they compare only between sites with like neighbours, and to about 0.03 electron. A positive imbalance makes Vzz more positive, but uneven p orbitals, which aren't counted, often outweigh it.", "At Fe, Al, Se1 and Se2, a coarser mesh of k-points may change the gradient by up to a quarter, or by 0.04 × 10²¹ V/m² where it is small.", "The gradients are those of the magnetic state, whose order, uneven filling of the orbitals or slight distortion can give a site a gradient or an asymmetry that the structure's symmetry forbids. Where it makes a site's atoms differ, the largest is given. Vzz runs from +0.83 to +1.12 at Cu, from −12.2 to −10.9 at Se1 and from +9.8 to +10.5 at Se2. An NQR line leaves out the hyperfine field of that order, which would split it.", "Where the asymmetry is near 1, Vzz's sign and axis say little.", "The remaining notes are on the crystal's structure and ground state.", "In its magnetic order, a distortion strains the crystal by up to 0.3% and shifts atoms by up to 0.02 Å, which is averaged out in the structure that is given."]}, "run_times": {"this_property": ["r²SCAN single point with electric field gradients, 2 runs (28 atoms, spin-polarised): 3.5 min (108 k-points) and 13 min (192 k-points) on 16 vCPUs.", "r²SCAN single point (28 atoms, 192 k-points, spin-polarised): 13 min on 16 vCPUs (Intel Xeon).", "Together these used 7.9 vCPU-hours."]}}